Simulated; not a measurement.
{"material": "amorphous As₁₇Ge₁₁Si₁₀Se₆₂", "nominal_atomic_percent": {"As": 17.0, "Ge": 11.0, "Se": 62.0, "Si": 10.0}, "how_its_cells_were_made": "A learned potential (a NEP) cooled 6 melts of about 100 atoms (starting temperature 1200 K) at 0.7 K/ps, under 0.3 GPa, and another, PET-MAD, annealed them. VASP, in r²SCAN+rVV10 without spin, then relaxed each glass's atoms and volume at 0 K. The melts were cooled under a load, which was chosen to bring six trial glasses near their measured densities. So fast a quench leaves more disorder than a real glass has, and the composition may really crystallise or unmix.", "cell": "Number 5 of 6. One cell's values scatter about the glass's.", "atoms_in_the_cell": {"As": 16, "Ge": 11, "Se": 61, "Si": 10}, "structure": {"method": "A learned potential's quench, last relaxed in r²SCAN+rVV10 by our DFT code.", "cubic_cell_side_angstrom": 14.404, "positions_angstrom": {"As": [[11.66, 13.94, 6.48], [0.93, 3.61, 14.01], [8.29, 3.71, 4.38], [7.84, 12.29, 13.23], [11.23, 3.94, 10.14], [12.17, 12.16, 4.81], [13.51, 3.0, 6.43], [0.42, 10.29, 4.04], [7.03, 10.02, 8.61], [5.5, 7.17, 8.56], [11.94, 0.65, 10.91], [4.33, 8.16, 2.87], [3.85, 9.85, 0.99], [4.82, 3.12, 12.82], [5.57, 13.3, 5.56], [13.78, 0.09, 9.34]], "Ge": [[6.0, 1.28, 5.04], [3.68, 11.57, 2.74], [10.04, 6.07, 12.6], [9.28, 11.29, 6.75], [11.87, 8.26, 11.29], [11.72, 13.57, 1.44], [0.87, 6.12, 8.04], [2.84, 1.45, 6.12], [0.6, 11.58, 1.93], [3.84, 4.17, 8.67], [9.45, 7.81, 1.49]], "Se": [[0.51, 1.1, 5.93], [2.85, 3.65, 1.12], [3.59, 1.83, 8.34], [2.44, 6.81, 13.47], [0.64, 1.21, 14.11], [14.15, 4.08, 8.52], [11.43, 9.11, 1.14], [9.27, 5.72, 0.41], [6.09, 4.88, 8.79], [10.46, 3.8, 3.32], [0.53, 13.3, 11.1], [13.62, 9.76, 11.96], [2.76, 10.27, 4.58], [4.85, 13.59, 13.27], [13.23, 12.03, 0.39], [9.76, 12.47, 2.23], [14.35, 11.93, 5.71], [4.07, 2.56, 4.46], [13.0, 0.53, 2.9], [10.66, 1.75, 9.17], [12.67, 6.94, 3.24], [0.83, 7.11, 10.19], [1.25, 10.48, 8.65], [6.52, 2.11, 14.27], [6.62, 10.7, 11.8], [12.7, 2.84, 11.7], [2.79, 10.85, 12.2], [5.87, 5.27, 12.67], [3.24, 13.5, 5.97], [13.38, 3.95, 1.05], [2.95, 5.61, 7.03], [4.4, 7.97, 10.63], [0.16, 7.73, 6.41], [9.31, 13.63, 6.29], [12.41, 6.11, 12.21], [6.9, 2.1, 7.14], [9.06, 2.78, 6.46], [2.21, 13.3, 2.1], [12.25, 12.77, 8.52], [10.13, 11.54, 13.02], [9.15, 4.22, 11.44], [7.78, 7.76, 8.98], [5.79, 12.44, 3.26], [5.45, 6.49, 1.44], [8.3, 14.1, 11.75], [1.47, 9.69, 0.75], [9.62, 8.33, 11.98], [2.3, 6.88, 2.83], [2.76, 4.41, 10.8], [11.34, 5.81, 6.31], [11.08, 10.21, 5.68], [7.9, 9.56, 1.02], [7.28, 10.21, 6.17], [0.16, 4.33, 4.79], [12.14, 8.69, 8.97], [8.97, 7.3, 3.78], [5.74, 2.0, 10.83], [11.24, 0.91, 14.3], [4.13, 12.68, 9.54], [9.09, 11.12, 9.12], [7.62, 1.61, 3.37]], "Si": [[3.94, 6.14, 11.84], [3.31, 5.89, 1.02], [13.15, 1.7, 0.9], [14.21, 9.13, 9.84], [6.43, 0.68, 12.5], [4.71, 11.97, 11.66], [10.77, 5.94, 4.08], [13.34, 6.19, 5.27], [9.87, 10.72, 0.74], [2.1, 11.86, 10.27]]}}, "density": {"method": "The volume that VASP's r²SCAN+rVV10 gave after the learned potential's quench.", "known_error": "It was about 4% under the measured density in 32 chalcogenide glasses and films.", "g_per_cm3": 3.94}, "thermal_conductivity": {"method": "Calculated by the harmonic theory of Allen and Feldman, in r²SCAN+rVV10 without spin, by our plane-wave PAW DFT code. That relaxed the cell's atoms again at its volume, to 0.003 eV/Å, and found its force constants by perturbation theory, at 300 eV and Γ. They were interpolated to 4×4×4 wavevectors, with the long-ranged forces of the Born charges. A mode's diffusivity sums its couplings to the others by the heat flux, and we gave that sum's delta function a Gaussian's standard deviation of 0.44 meV, which is four spacings of the lower half of the modes. The modes have Bose–Einstein statistics, and the structure is frozen at every temperature. Anharmonicity, the long free paths of sound waves, any electrons' heat and a film's interfaces are left out.", "known_error": "It usually reads low, and it failed its check on changes. For about 35 chalcogenide glasses and films at room temperature, it gave a median of about 0.75 of the measured value, and 0.6 to 1.15 for eight in ten. Most bulk selenides read about 0.7, as did Ge₂Sb₂Te₅, the best-measured film, while one laboratory's films and two Te-rich glasses mostly read high. It followed the changes among bulk Ge–Ga–Se glasses, but among like tellurides it did worse than assuming none. Other temperatures are unchecked, and many such glasses soften or crystallise below 600 K.", "at_300_k_w_per_m_k": 0.135, "along_x_y_and_z_at_300_k_w_per_m_k": [0.127, 0.163, 0.114], "by_temperature_w_per_m_k": {"100 K": 0.121, "150 K": 0.128, "200 K": 0.132, "250 K": 0.134, "300 K": 0.135, "400 K": 0.136, "500 K": 0.137, "600 K": 0.137}}, "dielectric_response": {"method": "Perturbation theory in r²SCAN+rVV10 by our DFT code, on one shifted k-point, with the ions' part from the harmonic modes at Γ. One soft mode can dominate that part in a cell.", "known_error": "These weren't checked against measurements, and defect levels in a quenched cell's gap can inflate them. In 99 chalcogenide cells the electronic constant was a median 6% above that of a method in VASP, and the static one 9%.", "electronic_dielectric_constant": 5.89, "static_dielectric_constant": 7.61, "mean_born_charges_e": {"As": 1.35, "Ge": 2.2, "Se": -1.13, "Si": 2.32}}, "run_times": ["r²SCAN+rVV10 relaxation, perturbation theory with a field and Allen–Feldman sums in our DFT code (98 atoms): 990 s on 16 vCPUs (AMD EPYC)."]}